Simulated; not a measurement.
{"formula": "Sr3Ga2TaO9", "space_group": "P-3m1", "property": "Bader charges", "method": {"name": "r²SCAN, with Bader's analysis of the density", "program": "our DFT code", "known_error": "In our tests on over 100 crystals, our DFT code's and VASP's mean charges of an element differed by 0.01 e in the median, and by about 0.3 e at most, in perchlorates, where our DFT code's match a calculation with all the electrons."}, "notes": ["Sites are numbered by element in the order of the structure's list, and are given only where an element's atoms differ by 0.05 e or more.", "A Bader charge is not an oxidation state: in a salt it's usually smaller, and in an alloy it also counts how the atoms share the space.", "Our own script averages the atoms' charges, and gives any maximum of the density on a bond between two like atoms of a non-metal or metalloid to those atoms.", "Electrons between the atoms, as in an electride, count as an atom's unless the density has a maximum there.", "The values leave out spin–orbit coupling.", "The remaining notes are on the crystal's structure and ground state.", "r²SCAN can give a metal moments that are too large, or that the real one lacks, and can choose the wrong order."], "caution": "The crystal's structure or ground state is in some doubt; see the notes after the results.", "structure": {"cell": {"a": 5.543, "c": 6.869}, "sites": [["Sr", "1a", 0, 0, 0], ["Sr", "2d", "1/3", "2/3", 0.3215], ["Ga", "2d", "1/3", "2/3", 0.8322], ["Ta", "1b", 0, 0, 0.5], ["O", "3e", 0.5, 0, 0], ["O", "6i", 0.1669, 0.8331, 0.6666]], "relaxed_in": "r²SCAN", "starting_structure": "a calculated one from the Alexandria database"}, "values": {"mean_charges_e": {"Sr": 1.64, "Ga": 2.03, "Ta": 2.98, "O": -1.33}, "charges_of_unlike_sites_e": {"O1": -1.26, "O2": -1.36}, "mean_basin_volumes_Å3": {"Sr": 15.7, "Ga": 6.6, "Ta": 8.6, "O": 12.6}}, "ground_state": {"method": "r²SCAN", "program": "our DFT code", "energy_above_hull_meV_per_atom": 57, "magnetic_order": "antiferromagnetic", "kind_of_order_is_decided_in_this_method": false}, "notes_on_the_results": {"notes": ["The remaining notes are on the crystal's structure and ground state.", "The magnetic order is undecided, since the lowest states are too close to rank with confidence.", "The ground state's Fermi level lies about 0.2 eV below a gap of about 4.4 eV, with 2 holes between them for every 30 atoms. The crystal's carriers and moments are those of holes in its anions' p bands. A functional without exact exchange spreads such holes too far, and so can a hybrid on the same symmetric structure. A real crystal would probably trap them, on single anions or in bonds between two, and not be a magnetic metal."]}, "run_times": {"this_property": ["Our DFT code, r²SCAN single point with Bader charges (30 atoms, 243 k-points, spin-polarised): 27 s on 16 vCPUs (AMD EPYC)."]}}